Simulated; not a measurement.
{"formula": "LiSn2As2", "space_group": "R-3m", "property": "relaxed structure and ground state", "method": {"name": "AM05", "program": "VASP 6.6.1", "in_general": "The crystal is relaxed with density functional theory in VASP, a plane-wave PAW code, using AM05, a GGA functional, with spin. DFT starts from a learned potential's guess (PET-MAD or PET-OMat) where that lies near the starting structure, and from the starting structure too where the guess goes far. A few collinear magnetic orders are tried wherever a moment survives, and the relaxation keeps the starting symmetry unless such an order lowers it. All this is at 0 K, for perfectly ordered crystals, without zero-point energy, spin–orbit coupling, a Hubbard U or long-range dispersion forces. VASP gives the energies, forces and stresses, and our own optimiser moves the atoms and the cell, with the stress corrected for the finite cutoff.", "caveats": ["The real crystal has Sn in place of some of this Li. This is the ideal LiSn₂As₂."]}, "values": {"volume_Å3_per_atom": 23.04, "density_g_per_cm3": 5.68, "formation_energy_eV_per_atom": -0.249, "band_gap_eV": 0.0, "magnetic_order": "none"}, "structure": {"cell": {"a": 3.982, "c": 25.16}, "sites": [["Li", "3a", 0, 0, 0], ["Sn", "6c", 0, 0, 0.2142], ["As", "6c", 0, 0, 0.397]], "relaxed_in": "AM05", "starting_structure": "a calculated one, made by putting other elements into a structure from the Materials Project or the Crystallography Open Database and relaxing it with the learned potential PET-OMat", "before_relaxation": {"space_group": "R-3m", "cell": {"a": 4.015, "c": 26.041}, "sites": [["Li", "3a", 0, 0, 0], ["Sn", "6c", 0, 0, 0.2144], ["As", "6c", 0, 0, 0.3977]]}}, "notes_on_the_results": {"notes": ["Relaxed LiSn₂As₂: space group R-3m, 5 atoms in the primitive cell, 23.04 Å³ per atom, 5.68 g/cm³", "Neighbours: Li has 6 As at 2.80 Å [LiAs₆ octahedron]. Sn has 3 As at 2.69 Å and 3 Sn at 3.32 Å. As has 3 Sn at 2.69 Å and 3 Li at 2.80 Å. The shortest Li–Sn distance is 3.78 Å and Li–Li 3.98 Å.", "Formation energy: −0.249 eV per atom, from bcc Li (space group Im-3m), grey Sn (space group Fd-3m) and grey As (space group R-3m).", "Magnetism: no moments survive from a start with parallel spins.", "Band gap (AM05): none, so it is a metal. The density of states at the Fermi level, averaged over about 0.1 eV, is 0.32 per eV per atom."]}, "run_times": {"this_calculation": ["The learned potential PET-MAD, first guess at the structure, which DFT may not use (5 atoms): 10 s on 4 vCPUs (Intel Xeon).", "VASP, AM05 single point (5 atoms, 49 k-points, spin-polarised, light settings): 20 s on 16 vCPUs (AMD EPYC).", "The learned potential PET-OMat, finite-difference Hessian to precondition DFT's relaxation, 2 runs (5 atoms): 6 to 15 s each on 4 vCPUs (AMD EPYC).", "VASP, AM05 relaxation, 2 runs (5 atoms, 4 steps): 86 s (242 k-points) and 1.8 min (400 k-points) on 16 vCPUs (Intel Xeon).", "VASP, AM05 single point with band energies (5 atoms, 400 k-points, bands at 150 k-points): 65 s on 16 vCPUs (AMD EPYC).", "Together these used 77 vCPU-minutes."]}}